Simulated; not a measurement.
{"formula": "TiGaAl", "space_group": "I4_1/amd", "property": "Bader charges", "method": {"name": "r²SCAN, with Bader's analysis of the density", "program": "our DFT code", "known_error": "In our tests on over 100 crystals, our DFT code's and VASP's mean charges of an element differed by 0.01 e in the median, and by about 0.3 e at most, in perchlorates, where our DFT code's match a calculation with all the electrons."}, "notes": ["A Bader charge is not an oxidation state: in a salt it's usually smaller, and in an alloy it also counts how the atoms share the space.", "Our own script averages the atoms' charges, and gives any maximum of the density on a bond between two like atoms of a non-metal or metalloid to those atoms.", "Electrons between the atoms, as in an electride, count as an atom's unless the density has a maximum there."], "structure": {"origin_choice": 2, "cell": {"a": 3.938, "c": 24.096}, "sites": [["Ti", "8e", 0, 0.25, 0.2984], ["Ga", "8e", 0, 0.25, 0.1247], ["Al", "8e", 0, 0.25, 0.7874]], "relaxed_in": "r²SCAN", "starting_structure": "a calculated one from the Open Quantum Materials Database"}, "values": {"mean_charges_e": {"Ti": 1.02, "Ga": -0.79, "Al": -0.22}, "mean_basin_volumes_Å3": {"Ti": 11.8, "Ga": 18.4, "Al": 16.5}}, "ground_state": {"method": "r²SCAN", "program": "our DFT code", "energy_above_hull_meV_per_atom": 0, "magnetic_order": "none"}, "run_times": {"this_property": ["Our DFT code, r²SCAN single point with Bader charges (12 atoms, 484 k-points): 34 s on 4 vCPUs (AMD EPYC)."]}}